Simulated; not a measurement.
{"formula": "MnS", "space_group": "F-43m", "property": "the optical frequencies, with the atoms that move in each", "method": {"name": "lattice dynamics at Γ, starting from the crystal as relaxed in optB86b-vdW", "program": "VASP 6.6.1", "run_in": "optB86b-vdW", "as_run": ["VASP calculated the vibrations at Γ from displacements in optB86b-vdW, for the relaxed crystal, in its magnetic order and averaged over that order's domains."], "in_general": "The harmonic frequencies at the zone centre of the primitive cell are calculated in the ground state's own method and magnetic order, for a metal or an insulator. They leave out the longitudinal shift, anharmonicity and the rest of the zone, so they can't show that a crystal is stable. Against 15 or more crystals' measurements, r²SCAN's and HSE06's highest frequency was typically 2 or 3% off, more if soft. Our DFT code gives the force constants, or VASP the forces on displaced atoms, from which our own scripts take them. The scripts impose the crystal's symmetry and the acoustic sum rule, and find the modes."}, "notes": ["VASP calculated the vibrations at Γ from displacements in optB86b-vdW, for the relaxed crystal, in its magnetic order and averaged over that order's domains."], "structure": {"cell": {"a": 5.434}, "sites": [["Mn", "4a", 0, 0, 0], ["S", "4c", 0.25, 0.25, 0.25]], "relaxed_in": "optB86b-vdW", "starting_structure": "a measured one from the Crystallography Open Database"}, "values": {"lowest_optical_vibration_at_Γ_in_cm⁻¹": 296, "highest_vibration_at_Γ_without_the_longitudinal_shift_in_cm⁻¹": 296}, "notes_on_the_results": {"notes": ["Optical vibrations at Γ in cm⁻¹: 296 (×3). Its kinetic energy is 63% S and 37% Mn. In a polar crystal these are the transverse frequencies.", "Each element's frequency in cm⁻¹, if one of its atoms moved in every primitive cell, all in step, with the other atoms held, as a root mean square over sites and directions: Mn 180 and S 235. That leaves out the forces between an atom and its own copies, the nearest 3.8 Å away, so an atom that moved alone could be far faster. The root mean square of all the frequencies at Γ, with the three acoustic ones as zero, is 209 cm⁻¹."]}, "run_times": {"this_calculation": ["VASP, optB86b-vdW forces in one displaced cell for Γ phonons, 4 runs (8 atoms, 147 k-points, spin-polarised): 4.3 to 11 min each on 16 vCPUs, summing to 31 min."]}}